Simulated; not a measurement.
{"formula": "LiTbSe2", "space_group": "R-3m", "property": "point defect", "of": {"defect": "interstitial Se"}, "method": {"name": "HSE06 supercell at one k-point, with the atoms held where r²SCAN left them after a search in PBEsol, and corrected for its size", "program": "VASP 6.6.1, with our DFT code for the band gap and the permittivities, and pydefect 0.10.1 for the correction"}, "notes": ["Charges from +2 to −2 were calculated, in a supercell of 48 atoms whose images lie 10.7 Å apart. There, at one mean-value k-point, away from Γ, VASP relaxed 16 defect structures with PBEsol, and then, with r²SCAN, the best at each charge that the defect held. A relaxation stops, often at its first step in the second functional, once it is predicted to gain under 4 meV more in the first or 8 meV in the second, and that gain is counted. One that runs out of steps may have up to 50 meV left. The size correction (after Kumagai and Oba) uses a static permittivity of 17 to 21 by axis.", "Only its likeliest places were calculated, so a lower one may have been missed. Only the nearest neighbours are listed, so longer bonds may be left out.", "The remaining notes are on the crystal's structure and ground state.", "Tb is calculated as trivalent, with its 4f electrons held in the core, so their moment and levels are left out. Its PAW file is pslibrary's, regenerated with an added f projector that was set by agreement with VASP.", "The gap in r²SCAN is typically 20 to 30% too narrow, by our tests."], "caution": "Some of these results are doubtful; see the notes after them.", "structure": {"cell": {"a": 4.074, "c": 19.484}, "sites": [["Li", "3a", 0, 0, 0], ["Tb", "3b", 0, 0, 0.5], ["Se", "6c", 0, 0, 0.2507]], "relaxed_in": "r²SCAN", "starting_structure": "a calculated one from the Materials Project"}, "values": {"host_band_gap_eV": 2.31, "stable_charges": [2, 0, -2], "further_charges_may_be_stable": true, "transition_levels": [{"charges": "+2/0", "above_valence_band_eV": 0.36, "below_conduction_band_eV": 1.95}, {"charges": "0/-2", "above_valence_band_eV": 2.19, "below_conduction_band_eV": 0.11}]}, "ground_state": {"method": "r²SCAN", "program": "our DFT code", "energy_above_hull_meV_per_atom": 0, "magnetic_order_without_4f_moments": "none"}, "notes_on_the_results": {"notes": ["VASP then ran HSE06 on six of the defect's structures and on the perfect cell, with the atoms held. Those are the states that were stable in r²SCAN or might become so, and the hybrid hasn't tested any other charge. The valence-band top is the perfect cell's highest level, moved by r²SCAN's step from its k-point to the true top, and the gap of 2.3 eV is HSE06's by our DFT code. The 4f electrons of Tb are held in the core, so any band edge, level or trapping that they would bring is left out.", "As the Fermi level rises through the gap, the defect's charge goes from +2 to 0, then −2. (+2/0) lies 0.36 eV above the valence-band top and 1.95 eV below the conduction-band bottom. It takes more than one electron at once, but there the charge +1 lies 0.09 eV higher, so near that a negative U isn't shown. (0/−2) lies 2.19 eV above the valence-band top and 0.11 eV below the conduction-band bottom. It takes more than one electron at once (negative U), and there the charge −1 lies 0.38 eV higher.", "Counting from the valence-band top, the study from r²SCAN's energies, in the same gap, has (+2/0) at 0.41 eV; (0/−2) at 2.17 eV.", "At a charge of −2, it has 1 Li at 2.29 Å and 3 Tb at 2.74 Å, and one Li atom has moved 0.9 Å away from it. At a charge of 0, it has 1 Se at 2.35 Å, 1 Li at 2.46 Å and 1 Tb at 2.75 Å, and one Se atom has moved 1.2 Å away from it. At a charge of +2, it has 3 Se at 2.49 to 2.57 Å, 1 Li at 2.50 Å and 1 Tb at 2.96 Å, and one Li atom has moved 1.0 Å away from it.", "That near the conduction-band bottom, and at so high a charge, (0/−2) may not lie in the gap at all, given the error of the correction for the cell's size. Not every starting structure settled in the search for a distortion that traps a hole at a charge of −2, so a lower state at a charge of −1 may have been missed.", "The remaining notes are on the crystal's structure and ground state.", "Learned potentials relaxed some other structures of this formula and put them higher, and DFT didn't calculate them, so one may still be lower."], "on_the_method": {"known_error": "This sort of defect wasn't checked systematically, but donors' levels deeper than 0.1 eV were 0.3 eV from measured ones on average, and anion vacancies' 0.5 eV."}}, "run_times": {"this_property": ["Our DFT code, r²SCAN single point (4 atoms, 108 k-points): 7 s on 4 vCPUs (AMD EPYC).", "Our DFT code, HSE06 single point with band energies (4 atoms, 108 k-points, bands at 1 k-point): 25 s on 16 vCPUs (AMD EPYC).", "Our DFT code, r²SCAN single point with band energies (4 atoms, 196 k-points, bands at 4 k-points): 8 s on 4 vCPUs (AMD EPYC).", "Our DFT code, r²SCAN DFPT Γ-point phonons, permittivity and Born charges with their ground state (4 atoms, 108 k-points, 864-point k-mesh for the field's response in a reduced basis, 1,176-point k-mesh for the sum of the electric susceptibility): 3.1 min on 4 vCPUs (Intel Xeon 6975P-C).", "Our DFT code, r²SCAN DFPT Γ-point phonons with their ground state (4 atoms, 392 k-points): 1.7 min on 4 vCPUs (Intel Xeon 6975P-C).", "pydefect, finite-size charge corrections, 28 runs: 1 to 4 s each on 4 vCPUs, summing to 70 s.", "Its runs, timed or not, include those on the perfect crystal, and the semilocal search for the defect's structures."]}}